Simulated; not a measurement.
{"formula": "CaFe2Ge2", "space_group": "C2/m", "property": "Bader charges", "method": {"name": "r²SCAN, with Bader's analysis of the density", "program": "our DFT code", "known_error": "In our tests on over 100 crystals, our DFT code's and VASP's mean charges of an element differed by 0.01 e in the median, and by about 0.3 e at most, in perchlorates, where our DFT code's match a calculation with all the electrons."}, "notes": ["A Bader charge is not an oxidation state: in a salt it's usually smaller, and in an alloy it also counts how the atoms share the space.", "Our own script averages the atoms' charges, and gives any maximum of the density on a bond between two like atoms of a non-metal or metalloid to those atoms.", "Electrons between the atoms, as in an electride, count as an atom's unless the density has a maximum there.", "The remaining notes are on the crystal's structure and ground state.", "r²SCAN puts the magnetic metals Cr, Fe and Co too low in energy beside many of their compounds, so one that has been made can seem unstable, most of all where that element is among its competing phases.", "A non-collinear magnetic order, of which none was calculated, may be lower.", "r²SCAN can give a metal moments that are too large, or that the real one lacks, and can choose the wrong order."], "caution": "The crystal's structure or ground state is in some doubt; see the notes after the results.", "values": {"mean_charges_e": {"Ca": 1.38, "Fe": 0.18, "Ge": -0.87}, "mean_basin_volumes_Å3": {"Ca": 13.2, "Fe": 14.3, "Ge": 22.0}}, "structure": {"cell": {"a": 11.473, "b": 3.95, "c": 3.989, "beta": 108.41}, "sites": [["Ca", "2a", 0, 0, 0], ["Fe", "4i", 0.2499, 0, 0.7776], ["Ge", "4i", 0.3804, 0, 0.3991]], "relaxed_in": "r²SCAN", "starting_structure": "a calculated one from the Open Quantum Materials Database"}, "ground_state": {"method": "r²SCAN", "program": "our DFT code", "energy_above_hull_meV_per_atom": 48, "magnetic_order": "antiferromagnetic"}, "notes_on_the_results": {"notes": ["The remaining notes are on the crystal's structure and ground state.", "The crystal's relaxation began in space group I4/mmm with 5 atoms in the primitive cell, and didn't keep that symmetry.", "Against the structure on which the magnetic orders were first compared, the lowest one's relaxation strains the crystal by up to 2.3% and shifts atoms by up to 0.11 Å."]}, "run_times": {"this_property": ["Our DFT code, r²SCAN single point with Bader charges (10 atoms, 800 k-points, spin-polarised): 69 s on 16 vCPUs (Intel Xeon)."]}}